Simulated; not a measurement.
{"formula": "Ca10(AsO4)6(CO3)", "space_group": "P1", "property": "refractive index and optical absorption", "method": {"name": "r²SCAN by independent particles, moved to HSE06's gap, without excitons, local fields, phonons or spin–orbit coupling", "program": "dft", "known_error": "In our tests on 54 crystals with direct gaps over 1.2 eV, it missed the refractive index measured below the gap by 3% on average, while Abbe numbers were about a quarter too high, and absorption near the edge was often only half the measured."}, "notes": ["The remaining notes are on the crystal's structure and ground state.", "The gap in r²SCAN is typically 20 to 30% too narrow, by our tests."], "structure": {"cell": {"a": 6.97, "b": 9.68, "c": 9.926, "alpha": 60.51, "beta": 88.68, "gamma": 88.43}, "sites": [["Ca", "1a", 0, 0, 0], ["Ca", "1a", -0.0003, 0.4894, 0.2498], ["Ca", "1a", 0.0011, 0.7183, 0.532], ["Ca", "1a", 0.2585, 0.3947, 0.9103], ["Ca", "1a", 0.2643, 0.0727, 0.6054], ["Ca", "1a", 0.5141, 0.9684, 0.2826], ["Ca", "1a", 0.5137, 0.4652, 0.5316], ["Ca", "1a", 0.5168, 0.7456, -0.0017], ["Ca", "1a", 0.7516, 0.0711, 0.5717], ["Ca", "1a", 0.7679, 0.4016, 0.9448], ["C", "1a", 0.2619, 0.735, 0.2555], ["As", "1a", 0.0008, 0.3273, 0.6361], ["As", "1a", 0.013, 0.0964, 0.2895], ["As", "1a", 0.0181, 0.7498, 0.8653], ["As", "1a", 0.4993, 0.3643, 0.2288], ["As", "1a", 0.5108, 0.129, 0.8862], ["As", "1a", 0.5073, 0.7086, 0.6595], ["O", "1a", 0.0331, 0.203, 0.3826], ["O", "1a", 0.0279, 0.55, 0.9459], ["O", "1a", 0.1038, 0.6741, 0.3283], ["O", "1a", 0.1914, 0.9601, 0.3456], ["O", "1a", 0.2224, 0.3405, 0.5601], ["O", "1a", 0.2347, 0.8304, 0.8416], ["O", "1a", 0.2602, 0.8284, 0.1101], ["O", "1a", 0.281, 0.1441, 0.9319], ["O", "1a", 0.303, 0.6203, 0.6541], ["O", "1a", 0.3226, 0.5023, 0.1729], ["O", "1a", 0.4245, 0.7048, 0.3247], ["O", "1a", 0.4912, 0.9085, 0.568], ["O", "1a", 0.4823, 0.2591, 0.1334], ["O", "1a", 0.5083, 0.246, 0.422], ["O", "1a", 0.5294, 0.049, 0.7682], ["O", "1a", 0.561, 0.6209, 0.8501], ["O", "1a", 0.5793, 0.3214, 0.7991], ["O", "1a", 0.6505, 0.0174, 0.042], ["O", "1a", 0.6756, 0.6589, 0.5651], ["O", "1a", 0.7033, 0.4688, 0.1602], ["O", "1a", 0.8121, 0.9896, 0.3634], ["O", "1a", 0.8361, 0.4062, 0.4932], ["O", "1a", 0.8745, 0.7841, 0.9865], ["O", "1a", 0.93, 0.8371, 0.6832], ["O", "1a", 0.9607, 0.128, 0.7325], ["O", "1a", 0.998, 0.2071, 0.0952], ["O", "1a", 0.9901, 0.4143, 0.7476]], "relaxed_in": "r²SCAN", "starting_structure": "a guess, made by putting other elements into another crystal's structure, and relaxing or resizing it with learned potentials"}, "values": {"refractive_index_at_long_wavelengths": 1.72, "electronic_permittivity": 2.96, "refractive_index_at_589_nm": 1.74, "refractive_index_at_589_nm_by_polarisation": {"at 22° from b": 1.73, "at 22° from a": 1.74, "at 47° from c": 1.74}, "birefringence_at_long_wavelengths": 0.013, "birefringence_at_589_nm": 0.014, "abbe_number": 57, "onset_of_direct_absorption_at_1_per_μm_eV": 6.4, "onset_above_band_gap_eV": 0.72, "onset_of_direct_absorption_at_10_per_μm_eV": 7.12, "direct_absorption_at_589_nm_per_μm": 0, "efficiency_of_an_ideal_solar_cell_0.5_μm_thick_by_direct_absorption_percent": 0.0}, "ground_state": {"method": "r²SCAN", "program": "dft", "energy_above_hull_meV_per_atom": 0, "magnetic_order": "none"}, "notes_on_the_results": {"notes": ["Every transition is moved up by 1.24 eV, which makes the least direct gap 5.68 eV, as in HSE06. That is also its band gap, to within 0.02 eV.", "The transition across r²SCAN's least direct gap, at Γ, is weak: its Kane energy 2|p|²/m is 0.03 eV, as a mean over polarisations. The first transition at that point whose mean Kane energy is 1 eV or more lies 0.98 eV higher.", "Direct absorption that is under 1 per μm, but can still matter in a thick piece, begins at the least direct gap of 5.68 eV.", "Some polarisation reaches 1 per μm at 6.31 eV, and at 6.49 eV all of them do, a spread of 0.19 eV. The first polarisation lies at 34° from c and the last at 32° from a, 76° apart.", "Up to 13 eV, the mean ε₂, smoothed by 0.1 eV, has peaks of 3.7 at 9.5 eV and 3.6 at 11.8 eV.", "The onsets share the error of HSE06's gap. In our tests on crystals other than halides to which it gave 4 to 6 eV, HSE06 missed 14 measured band gaps by 0.4 eV on average, nearly always too narrow, and 28 edges of absorption by as much, either way."]}, "run_times": {"this_property": ["HSE06 single point with band energies (44 atoms, 12 k-points, bands at 6 k-points): 80 s on 16 vCPUs (AMD EPYC).", "r²SCAN single point with independent-particle optics (44 atoms, 36 k-points, 355 bands, k·p interpolation between the k-points): 2.5 min on 16 vCPUs (AMD EPYC).", "r²SCAN single point with independent-particle optics (44 atoms, 36 k-points, 1 k-point for the optics, 124 empty bands): 52 s on 16 vCPUs (AMD EPYC).", "Together these used 75 vCPU-minutes."]}}